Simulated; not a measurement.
{"formula": "Li2MnCrF6", "space_group": "P1", "property": "effective masses", "method": {"name": "r²SCAN+U without spin–orbit coupling or phonons, as the bare bands' conductivity masses, averaged over each edge's carriers at 300 K", "program": "The DFT code and BoltzTraP2 26.3.1"}, "notes": ["A carrier's mass is the harmonic mean over directions.", "The distance to the next band is the least at one k-point, among the states within 0.1 eV of the edge.", "A density-of-states mass is that of one band with both spins which would hold as many carriers.", "The moments are held in their order, which a real crystal may have lost at 300 K. Another order, even of nearly the same energy, can halve or double a heavy mass.", "Values are capped at 50 mₑ. A heavier mass is only rough, and the interpolation's noise can make it far too light.", "These masses can depend strongly on the U, and with the same U two codes differed by a quarter in one of our tests. Real carriers in such a crystal may hop as small polarons, which are left out.", "Coordinates of k are in the reciprocal axes of the conventional cell.", "The remaining notes are on the crystal's structure and ground state.", "In our tests on five chlorides and bromides, the gap in r²SCAN with a U was up to 1.5 eV too narrow. We have tested no fluoride, whose gap may be several eV too narrow.", "r²SCAN+U can choose the wrong magnetic order, or give one to a crystal that really has none."], "caution": "Some of these results are doubtful; see the notes after them.", "structure": {"cell": {"a": 5.127, "b": 5.226, "c": 5.447, "alpha": 64.71, "beta": 90.06, "gamma": 62.09}, "sites": [["Li", "1a", 0, 0, 0], ["Li", "1a", 0.475, 0.9854, 0.5018], ["Mn", "1a", 0.2628, 0.4443, 0.8558], ["Cr", "1a", 0.7625, 0.4381, 0.3553], ["F", "1a", 0.0071, 0.6012, 0.13], ["F", "1a", 0.1959, 0.9168, 0.7029], ["F", "1a", 0.3254, 0.9895, 0.1698], ["F", "1a", 0.5383, 0.2595, 0.6125], ["F", "1a", 0.6849, 0.2564, 0.1285], ["F", "1a", 0.8474, 0.5747, 0.6251]], "relaxed_in": "r²SCAN+U (U = 1.7 eV on Mn and 1 eV on Cr)", "starting_structure": "a calculated one from the Alexandria database"}, "values": {"electron_mass_mₑ": 13, "electron_masses_by_direction_mₑ": {"at 14° from c": 7.9, "at 15° from a": 12, "at 6° from the normal to the ac plane": "over 50"}, "electron_density_of_states_mass_mₑ": 11, "effective_density_of_conduction_states_at_300_K_per_cm3": 9.1e+20, "conduction_bottom_at": "zone-boundary point k = (0.5, 0.5, 0.5)", "distance_to_the_next_conduction_band_of_its_spin_eV": 0.55, "distance_to_the_conduction_bottom_of_the_other_spin_eV": 0.2, "hole_mass_mₑ": 14, "hole_masses_by_direction_mₑ": {"at 27° from the normal to the ac plane": 6.4, "at 16° from c": 22, "along [110]": "over 50"}, "hole_density_of_states_mass_mₑ": 10, "effective_density_of_valence_states_at_300_K_per_cm3": 8.3e+20, "valence_top_at": "zone-boundary point k = (0.5, 0, 0)", "distance_to_the_next_valence_band_of_its_spin_eV": 0.89, "distance_to_the_valence_top_of_the_other_spin_eV": 1.84}, "ground_state": {"method": "r²SCAN+U", "program": "dft", "energy_above_hull_meV_per_atom": 54, "magnetic_order": "ferrimagnetic"}, "notes_on_the_results": {"notes": ["Electrons, whose edge lies at the zone-boundary point k = (0.5, 0.5, 0.5): 7.93 mₑ at 14° from c, 11.6 at 15° from a and 100 at 6° from the normal to the ac plane, with a harmonic mean of 13.5. Their density-of-states mass, that of one band with both spins which would hold as many carriers as all their valleys do, is 11.0 mₑ. At the edge's own wavevector, the next band of its spin lies 1.51 eV higher. Among the states within 0.1 eV of the edge, that vertical distance falls to about 0.55 eV. The other spin's edge lies about 0.20 eV higher.", "Holes, whose edge lies at the zone-boundary point k = (0.5, 0, 0): 6.41 mₑ at 27° from the normal to the ac plane, 21.7 at 16° from c and 70 along [110], with a harmonic mean of 13.9. Their density-of-states mass, that of one band with both spins which would hold as many carriers as all their valleys do, is 10.3 mₑ. At the edge's own wavevector, the next band of its spin lies 1.02 eV lower. Among the states within 0.1 eV of the edge, that vertical distance falls to about 0.89 eV. The other spin's edge lies about 1.84 eV lower.", "HSE06 puts the conduction bottom at Γ, so the electrons' masses may differ from these.", "The remaining notes are on the crystal's structure and ground state.", "The lowest calculated mixture of competing phases rests on the fitted energy of Cr, with which that metal's compounds are usually off by 0.1 eV for each of its atoms, and seldom by over 0.3. Alloys and other metal-rich compounds of Cr are left out in r²SCAN+U, and one of them might lower the mixture."], "on_the_method": {"known_error": "We have no test on magnets or on bands as narrow as its electrons' and holes', whose masses depend strongly on the functional and the U, and whose real carriers often hop as small polarons."}}, "run_times": {"this_property": ["r²SCAN+U single point with band energies, 5 runs (10 atoms, 392 k-points, spin-polarised): from 24 s (bands at 53 k-points) to 84 s (bands at 320 k-points) on 16 vCPUs (Intel Xeon), summing to 4.3 min.", "BoltzTraP2, band interpolation and Boltzmann transport (10 atoms, 3 bands, 548 irreducible k-points): 19 s on 4 vCPUs (Intel Xeon).", "Together these used 70 vCPU-minutes."]}}